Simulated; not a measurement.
{"material": "amorphous B₁O₀.₉₁N₀.₃₉ on InGaAs₂", "family": "amorphous insulators on silicon, germanium and other cubic channels", "design": {"channel": "InGaAs2", "host": "B", "guest": null, "share": 0.3, "nitrogen": 0.3}, "what": "one periodic stack of amorphous B₁O₀.₉₁N₀.₃₉ and InGaAs₂(001), with two interfaces", "formula": "Ga24In24As40B84N36O84", "method": "A stack is periodic, with two abrupt interfaces on InGaAs₂(001), and has no native oxide, interlayer, hydrogen or fixed charge. Both of the channel's faces end in Ga and In. The insulator has just enough extra anions to take the electrons of the faces' cut bonds. The channel is an unstrained, ordered cell of eight atoms, and not a random alloy. The insulator was melted and quenched between the faces by the learned potential PET-MAD, with every mass set to 25 u, under restraints that keep the channel whole, its back bonds free of anions, the anions apart and the film unpolarised. Then r²SCAN relaxed it for up to about eight steps at one k-point, with the channel's inner planes held, and lined up the two sides by the potentials at their atoms. The insulator's edges are medians over 6 cells of the glass alone, which PET-MAD quenched and r²SCAN relaxed. They are from PBE0 with 1/ε∞ of exact exchange, in one snapshot of PET-MAD's zero-point and 300 K vibrations. The channel's edges are HSE06's at r²SCAN's lattice, with the valence edge raised as spin–orbit coupling raises r²SCAN's. The code is our DFT code, but for the channel's lattice and spin–orbit shift and the glass's ε∞, which are VASP's.", "check_against_measurements": {"summary": "This method failed its check, against internal photoemission from one group on 12 channels and photoemission from seven groups on silicon. Between channels, a change in the insulator's conduction edge over the channel's valence edge was 0.68 eV off (root mean square), where 0.5 was allowed and predicting no change gives 0.70. A change of insulator was 0.69 eV off for electrons, against 0.64, and 0.87 for holes, against 0.92. Without silica, both were about twice as far off as predicting no change. Against internal photoemission, the conduction edges of insulators other than silica lay 0.5 eV too low on silicon, on average, and 0.5 eV too high on germanium. Barriers for holes were 0.7 eV too high on average, and Al₂O₃'s and HfO₂'s on silicon 0.9 to 2.3 eV too high. Nine of the alloy channels weren't compared, SiGe among them. The channel's gap, which the barrier for electrons subtracts, is unchecked, as are the density, the permittivity and the bonds.", "properties": {}}, "caveats": ["The potential feels no long-range field, and it sets where the ions near the interface end up, and so the interface's dipole. Melting eight pairs again in r²SCAN moved their mean barriers by up to 0.7 eV, and the standard errors leave that out.", "A stack has a gap if r²SCAN gives it over 0.3 eV at its one k-point. The others are averaged in, and the mean is unsound if they are the majority.", "By our own rule, a cell is partly crystallised if its cations' strongest Bragg peak is over half a perfect crystal's. Glassy ones have 0.15 to 0.4 of it, and some lie between.", "The hybrid's gaps of these glasses can miss those of real films by about 2 eV either way. Silica's is 9.9 eV against a measured 8.9 (Afanas'ev and Stesmans, 2000)."], "this_stack": {"electron_barrier_ev": null, "hole_barrier_ev": null, "r2scan_gap_at_one_k_point_ev": 0.104}, "mean_of_all_stacks": {"electron_barrier_ev": null, "hole_barrier_ev": null, "percent_with_a_gap": 30.0}, "partly_crystallised": false, "strongest_bragg_peak_of_the_cations": 0.115, "mean_atom_of_the_channel_faces": {"bonds_to_insulator_anions": 2.188, "bonds_to_insulator_cations": 0.188, "bonds_along_the_face": 0.0, "share_with_under_four_bonds": 0.062}, "largest_force_left_ev_angstrom": 1.571, "quench_ps": 13.8, "structure_from_learned_potential": {"lattice_angstrom": [[11.782, 0.0, 0.0], [0.0, 11.782, 0.0], [0.0, 0.0, 37.559]], "sites_fractional": [["Ga", 0.9843, 0.0046, 0.3886], ["In", 0.2936, 0.2544, 0.3989], ["Ga", 0.0469, 0.495, 0.3892], ["In", 0.2584, 0.772, 0.3933], ["Ga", 0.4922, 0.9865, 0.3847], ["In", 0.7062, 0.1939, 0.3897], ["Ga", 0.4742, 0.5012, 0.3902], ["In", 0.7636, 0.7565, 0.3981], ["As", 0.1326, 0.3515, 0.3529], ["As", 0.3895, 0.1281, 0.3485], ["As", 0.1084, 0.8779, 0.3541], ["As", 0.3777, 0.6366, 0.3517], ["As", 0.606, 0.3706, 0.3568], ["As", 0.8731, 0.1261, 0.3484], ["As", 0.6206, 0.8596, 0.3525], ["As", 0.8978, 0.6226, 0.3586], ["Ga", 0.0011, 0.2511, 0.3126], ["In", 0.2462, 0.0012, 0.3141], ["Ga", 0.9986, 0.7494, 0.3146], ["In", 0.2477, 0.4973, 0.3141], ["Ga", 0.5021, 0.2521, 0.3121], ["In", 0.7423, 0.9918, 0.3118], ["Ga", 0.5001, 0.7486, 0.3123], ["In", 0.7509, 0.4999, 0.3173], ["As", 0.1151, 0.125, 0.2745], ["As", 0.385, 0.375, 0.2745], ["As", 0.1151, 0.625, 0.2745], ["As", 0.385, 0.875, 0.2745], ["As", 0.6151, 0.125, 0.2745], ["As", 0.885, 0.375, 0.2745], ["As", 0.6151, 0.625, 0.2745], ["As", 0.885, 0.875, 0.2745], ["Ga", 0.0, 0.0, 0.2353], ["In", 0.25, 0.25, 0.2353], ["Ga", 0.0, 0.5, 0.2353], ["In", 0.25, 0.75, 0.2353], ["Ga", 0.5, 0.0, 0.2353], ["In", 0.75, 0.25, 0.2353], ["Ga", 0.5, 0.5, 0.2353], ["In", 0.75, 0.75, 0.2353], ["As", 0.1151, 0.375, 0.1961], ["As", 0.385, 0.125, 0.1961], ["As", 0.1151, 0.875, 0.1961], ["As", 0.385, 0.625, 0.1961], ["As", 0.6151, 0.375, 0.1961], ["As", 0.885, 0.125, 0.1961], ["As", 0.6151, 0.875, 0.1961], ["As", 0.885, 0.625, 0.1961], ["Ga", 0.0, 0.25, 0.1568], ["In", 0.25, 0.0, 0.1568], ["Ga", 0.0, 0.75, 0.1568], ["In", 0.25, 0.5, 0.1568], ["Ga", 0.5, 0.25, 0.1568], ["In", 0.75, 0.0, 0.1568], ["Ga", 0.5, 0.75, 0.1568], ["In", 0.75, 0.5, 0.1568], ["As", 0.1151, 0.125, 0.1176], ["As", 0.385, 0.375, 0.1176], ["As", 0.1151, 0.625, 0.1176], ["As", 0.385, 0.875, 0.1176], ["As", 0.6151, 0.125, 0.1176], ["As", 0.885, 0.375, 0.1176], ["As", 0.6151, 0.625, 0.1176], ["As", 0.885, 0.875, 0.1176], ["Ga", 0.003, 0.9988, 0.0801], ["In", 0.2601, 0.2434, 0.079], ["Ga", 0.0018, 0.497, 0.0815], ["In", 0.2505, 0.7519, 0.0774], ["Ga", 0.5096, 0.9903, 0.0813], ["In", 0.7483, 0.2522, 0.0775], ["Ga", 0.4957, 0.5029, 0.0798], ["In", 0.7548, 0.7446, 0.0793], ["As", 0.1267, 0.385, 0.0445], ["As", 0.4009, 0.1109, 0.0428], ["As", 0.1099, 0.8779, 0.0391], ["As", 0.3909, 0.6258, 0.0383], ["As", 0.6, 0.372, 0.0387], ["As", 0.8981, 0.131, 0.0394], ["As", 0.6272, 0.8771, 0.0407], ["As", 0.8911, 0.615, 0.0404], ["Ga", 0.0319, 0.2488, 0.0059], ["In", 0.2509, 0.0087, 0.005], ["Ga", 0.9915, 0.7506, 0.0011], ["In", 0.2336, 0.5211, 0.0004], ["Ga", 0.4988, 0.2319, 0.0001], ["In", 0.7952, 0.9716, 0.0061], ["Ga", 0.521, 0.7446, 0.0027], ["In", 0.7276, 0.5151, 0.007], ["B", 0.2855, 0.8287, 0.6645], ["O", 0.4456, 0.8461, 0.5269], ["O", 0.4165, 0.4389, 0.8286], ["N", 0.6945, 0.6824, 0.7135], ["B", 0.9259, 0.0567, 0.6813], ["O", 0.8769, 0.586, 0.7045], ["B", 0.2403, 0.6491, 0.7057], ["N", 0.0575, 0.7084, 0.5369], ["O", 0.3833, 0.7438, 0.7936], ["O", 0.3455, 0.469, 0.5143], ["B", 0.4762, 0.6769, 0.7847], ["O", 0.5381, 0.4601, 0.5366], ["O", 0.868, 0.2784, 0.4431], ["N", 0.8894, 0.6142, 0.5046], ["B", 0.7965, 0.9182, 0.65], ["B", 0.0868, 0.3665, 0.9476], ["O", 0.1555, 0.7512, 0.927], ["B", 0.8045, 0.3989, 0.7384], ["O", 0.0519, 0.7369, 0.8503], ["O", 0.4818, 0.2047, 0.5044], ["B", 0.2511, 0.2627, 0.9764], ["O", 0.176, 0.0422, 0.596], ["B", 0.0623, 0.2033, 0.5384], ["B", 0.8165, 0.5917, 0.536], ["B", 0.1743, 0.6658, 0.4602], ["B", 0.9197, 0.9871, 0.8677], ["N", 0.3255, 0.8607, 0.7395], ["O", 0.0215, 0.9323, 0.8677], ["O", 0.629, 0.9548, 0.8825], ["B", 0.6066, 0.1823, 0.6556], ["O", 0.1037, 0.5212, 0.5624], ["N", 0.5779, 0.0938, 0.4147], ["O", 0.7588, 0.1364, 0.9283], ["O", 0.0391, 0.0986, 0.5536], ["B", 0.3911, 0.2221, 0.4806], ["O", 0.3484, 0.8053, 0.9143], ["B", 0.2538, 0.5265, 0.6565], ["O", 0.7466, 0.7491, 0.9335], ["B", 0.4286, 0.4249, 0.5347], ["B", 0.8207, 0.5707, 0.4746], ["B", 0.8011, 0.3572, 0.877], ["B", 0.3665, 0.8699, 0.6054], ["N", 0.8397, 0.6091, 0.5709], ["B", 0.8097, 0.4051, 0.8081], ["O", 0.1591, 0.2479, 0.4465], ["B", 0.3313, 0.273, 0.5784], ["B", 0.7973, 0.8355, 0.9527], ["B", 0.3987, 0.7906, 0.7592], ["B", 0.7098, 0.2107, 0.9524], ["N", 0.6256, 0.8711, 0.5587], ["B", 0.3629, 0.9329, 0.7123], ["B", 0.9164, 0.2508, 0.7098], ["B", 0.8376, 0.9803, 0.4421], ["B", 0.0759, 0.4162, 0.5576], ["B", 0.1803, 0.1499, 0.6112], ["O", 0.1819, 0.5586, 0.4067], ["O", 0.364, 0.2717, 0.9783], ["N", 0.506, 0.7283, 0.7509], ["O", 0.3056, 0.9219, 0.9629], ["B", 0.8834, 0.8996, 0.5053], ["B", 0.701, 0.841, 0.5294], ["B", 0.2873, 0.0046, 0.4293], ["O", 0.2178, 0.6744, 0.7405], ["O", 0.3846, 0.6625, 0.5118], ["O", 0.6421, 0.6509, 0.9797], ["O", 0.0369, 0.5357, 0.6714], ["O", 0.0715, 0.6378, 0.4758], ["O", 0.973, 0.233, 0.7413], ["B", 0.0046, 0.6525, 0.5047], ["O", 0.3342, 0.9309, 0.6773], ["B", 0.5869, 0.7359, 0.7238], ["N", 0.8692, 0.5992, 0.6395], ["N", 0.2726, 0.3223, 0.8572], ["O", 0.7338, 0.4895, 0.7349], ["N", 0.8769, 0.8332, 0.9802], ["N", 0.3701, 0.9197, 0.4128], ["O", 0.0106, 0.3468, 0.653], ["B", 0.662, 0.6768, 0.9435], ["O", 0.2976, 0.5989, 0.6314], ["B", 0.6115, 0.5108, 0.5126], ["O", 0.097, 0.6551, 0.9805], ["N", 0.2106, 0.0795, 0.415], ["B", 0.1216, 0.1444, 0.4295], ["O", 0.8299, 0.0844, 0.7815], ["B", 0.4185, 0.7693, 0.5019], ["B", 0.7999, 0.6067, 0.8133], ["N", 0.8483, 0.3519, 0.8408], ["O", 0.4239, 0.7989, 0.4665], ["O", 0.8334, 0.3329, 0.7093], ["O", 0.0926, 0.8995, 0.5628], ["B", 0.0295, 0.926, 0.7228], ["O", 0.6757, 0.8277, 0.4407], ["O", 0.7131, 0.5412, 0.5245], ["N", 0.4424, 0.9217, 0.587], ["B", 0.501, 0.8783, 0.5572], ["B", 0.0891, 0.8401, 0.8631], ["O", 0.6618, 0.7787, 0.5018], ["O", 0.266, 0.6015, 0.9534], ["N", 0.054, 0.3099, 0.5554], ["O", 0.0995, 0.1685, 0.6367], ["N", 0.5805, 0.1506, 0.6879], ["N", 0.0066, 0.1175, 0.4259], ["B", 0.7023, 0.7862, 0.6924], ["O", 0.4414, 0.0233, 0.7218], ["B", 0.1801, 0.2306, 0.4824], ["B", 0.3776, 0.8472, 0.9476], ["O", 0.1793, 0.1768, 0.9889], ["O", 0.7425, 0.9059, 0.8011], ["N", 0.2986, 0.8047, 0.6266], ["B", 0.9616, 0.7187, 0.8288], ["O", 0.825, 0.4583, 0.464], ["O", 0.1902, 0.4352, 0.6462], ["O", 0.8732, 0.914, 0.4144], ["B", 0.0216, 0.2317, 0.6543], ["O", 0.5148, 0.5595, 0.8668], ["N", 0.0476, 0.3311, 0.8598], ["O", 0.9959, 0.8807, 0.5078], ["O", 0.5831, 0.5745, 0.4169], ["O", 0.9498, 0.997, 0.7123], ["O", 0.4778, 0.8106, 0.9622], ["N", 0.848, 0.3642, 0.7735], ["B", 0.0043, 0.3766, 0.8929], ["N", 0.9465, 0.178, 0.68], ["N", 0.8761, 0.0408, 0.8361], ["B", 0.6029, 0.2011, 0.5905], ["B", 0.9238, 0.5749, 0.6708], ["B", 0.2571, 0.6921, 0.6144], ["O", 0.0865, 0.4178, 0.9153], ["O", 0.1895, 0.7647, 0.4439], ["O", 0.7458, 0.9462, 0.9483], ["O", 0.3111, 0.9762, 0.4659], ["B", 0.8815, 0.328, 0.9425], ["B", 0.603, 0.856, 0.8767], ["B", 0.7672, 0.586, 0.7162], ["N", 0.8889, 0.3602, 0.9052], ["O", 0.8353, 0.9504, 0.4768], ["B", 0.3843, 0.3586, 0.8531], ["B", 0.4825, 0.5325, 0.8325], ["B", 0.6283, 0.5716, 0.4494], ["O", 0.4708, 0.3147, 0.8755], ["B", 0.2364, 0.8004, 0.9048], ["B", 0.9065, 0.1216, 0.8084], ["N", 0.9727, 0.2227, 0.8054], ["O", 0.8742, 0.0053, 0.6533], ["B", 0.175, 0.6701, 0.9521], ["N", 0.7256, 0.9136, 0.6203], ["N", 0.4164, 0.2192, 0.4438], ["O", 0.9095, 0.6141, 0.827], ["O", 0.8092, 0.0958, 0.4367], ["N", 0.6843, 0.3524, 0.8838], ["B", 0.9322, 0.2754, 0.7722], ["B", 0.1014, 0.0141, 0.5697], ["O", 0.1994, 0.8478, 0.8742], ["N", 0.4116, 0.3176, 0.5555], ["B", 0.7974, 0.8049, 0.8048], ["O", 0.6122, 0.1883, 0.9698], ["B", 0.6929, 0.7551, 0.467], ["N", 0.6306, 0.2171, 0.6234], ["O", 0.7485, 0.5046, 0.8105], ["O", 0.2875, 0.2378, 0.4961], ["O", 0.79, 0.8399, 0.6774], ["N", 0.2681, 0.2252, 0.6012], ["O", 0.5763, 0.185, 0.558], ["B", 0.0504, 0.8314, 0.5367], ["B", 0.8999, 0.3927, 0.445], ["B", 0.2109, 0.7955, 0.7283], ["O", 0.2696, 0.5451, 0.692], ["B", 0.9028, 0.1702, 0.4361], ["O", 0.7407, 0.7039, 0.8051], ["B", 0.3779, 0.8911, 0.4511], ["O", 0.7779, 0.3061, 0.9598], ["B", 0.0783, 0.4397, 0.6563], ["B", 0.579, 0.3362, 0.878], ["O", 0.3494, 0.4421, 0.4177], ["B", 0.5651, 0.6443, 0.8849], ["N", 0.2678, 0.5766, 0.4634], ["O", 0.9115, 0.8087, 0.8119], ["B", 0.9584, 0.2995, 0.8352], ["O", 0.6005, 0.6201, 0.9187], ["O", 0.0923, 0.1984, 0.5027], ["B", 0.781, 0.0247, 0.9221], ["O", 0.8636, 0.9883, 0.8997], ["B", 0.2663, 0.5196, 0.4291], ["B", 0.8057, 0.0011, 0.8065], ["O", 0.8127, 0.8714, 0.533], ["B", 0.4864, 0.2344, 0.5385], ["O", 0.5927, 0.8294, 0.6996], ["N", 0.7335, 0.6388, 0.4573], ["B", 0.8535, 0.6045, 0.6053], ["N", 0.986, 0.3218, 0.9633], ["O", 0.578, 0.7507, 0.8697], ["O", 0.1938, 0.3598, 0.9636], ["O", 0.5188, 0.5906, 0.8037], ["B", 0.5022, 0.1589, 0.4304], ["B", 0.5091, 0.0814, 0.7032], ["O", 0.5745, 0.5185, 0.4778], ["N", 0.1081, 0.8627, 0.7339], ["B", 0.6771, 0.8949, 0.591], ["B", 0.1655, 0.325, 0.8563], ["B", 0.337, 0.57, 0.4947], ["B", 0.1143, 0.6405, 0.5625], ["N", 0.2316, 0.7575, 0.6885], ["O", 0.9918, 0.435, 0.4299], ["O", 0.1838, 0.6892, 0.5869]]}, "structure_after_r2scan": {"lattice_angstrom": [[11.782, 0.0, 0.0], [0.0, 11.782, 0.0], [0.0, 0.0, 37.559]], "sites_fractional": [["Ga", 0.9798, 0.0051, 0.3881], ["In", 0.3018, 0.2597, 0.3995], ["Ga", 0.0454, 0.4986, 0.3875], ["In", 0.2549, 0.771, 0.3922], ["Ga", 0.4944, 0.9891, 0.3841], ["In", 0.7107, 0.2052, 0.3906], ["Ga", 0.4729, 0.5072, 0.3876], ["In", 0.7583, 0.7516, 0.4012], ["As", 0.1317, 0.3495, 0.3528], ["As", 0.3914, 0.1324, 0.3481], ["As", 0.1056, 0.8793, 0.3534], ["As", 0.3756, 0.6408, 0.3494], ["As", 0.6057, 0.3739, 0.3559], ["As", 0.8701, 0.1293, 0.3476], ["As", 0.6215, 0.8583, 0.3532], ["As", 0.8965, 0.6279, 0.3584], ["Ga", 0.0006, 0.2507, 0.3128], ["In", 0.2465, 0.0028, 0.3151], ["Ga", 0.9979, 0.7498, 0.3144], ["In", 0.2455, 0.4957, 0.3145], ["Ga", 0.5045, 0.2538, 0.3117], ["In", 0.7416, 0.9909, 0.3126], ["Ga", 0.5026, 0.7514, 0.3122], ["In", 0.7533, 0.5029, 0.3179], ["As", 0.1151, 0.125, 0.2745], ["As", 0.385, 0.375, 0.2745], ["As", 0.1151, 0.625, 0.2745], ["As", 0.385, 0.875, 0.2745], ["As", 0.6151, 0.125, 0.2745], ["As", 0.885, 0.375, 0.2745], ["As", 0.6151, 0.625, 0.2745], ["As", 0.885, 0.875, 0.2745], ["Ga", 0.0, 0.0, 0.2353], ["In", 0.25, 0.25, 0.2353], ["Ga", 0.0, 0.5, 0.2353], ["In", 0.25, 0.75, 0.2353], ["Ga", 0.5, 0.0, 0.2353], ["In", 0.75, 0.25, 0.2353], ["Ga", 0.5, 0.5, 0.2353], ["In", 0.75, 0.75, 0.2353], ["As", 0.1151, 0.375, 0.1961], ["As", 0.385, 0.125, 0.1961], ["As", 0.1151, 0.875, 0.1961], ["As", 0.385, 0.625, 0.1961], ["As", 0.6151, 0.375, 0.1961], ["As", 0.885, 0.125, 0.1961], ["As", 0.6151, 0.875, 0.1961], ["As", 0.885, 0.625, 0.1961], ["Ga", 0.0, 0.25, 0.1568], ["In", 0.25, 0.0, 0.1568], ["Ga", 0.0, 0.75, 0.1568], ["In", 0.25, 0.5, 0.1568], ["Ga", 0.5, 0.25, 0.1568], ["In", 0.75, 0.0, 0.1568], ["Ga", 0.5, 0.75, 0.1568], ["In", 0.75, 0.5, 0.1568], ["As", 0.1151, 0.125, 0.1176], ["As", 0.385, 0.375, 0.1176], ["As", 0.1151, 0.625, 0.1176], ["As", 0.385, 0.875, 0.1176], ["As", 0.6151, 0.125, 0.1176], ["As", 0.885, 0.375, 0.1176], ["As", 0.6151, 0.625, 0.1176], ["As", 0.885, 0.875, 0.1176], ["Ga", 0.0017, 0.9989, 0.0796], ["In", 0.2543, 0.249, 0.0789], ["Ga", 0.0003, 0.4987, 0.0806], ["In", 0.2493, 0.7521, 0.0768], ["Ga", 0.5069, 0.9931, 0.0804], ["In", 0.7464, 0.2534, 0.077], ["Ga", 0.4954, 0.503, 0.0786], ["In", 0.7493, 0.7496, 0.0787], ["As", 0.1215, 0.3857, 0.0421], ["As", 0.3938, 0.1153, 0.043], ["As", 0.1057, 0.8761, 0.0381], ["As", 0.3868, 0.6249, 0.0366], ["As", 0.5973, 0.3707, 0.0373], ["As", 0.8934, 0.1273, 0.039], ["As", 0.622, 0.8798, 0.0386], ["As", 0.8874, 0.6197, 0.0407], ["Ga", 0.0234, 0.2448, 0.0045], ["In", 0.2439, 0.0118, 0.005], ["Ga", 0.9855, 0.7499, 0.9991], ["In", 0.2317, 0.5192, 0.9966], ["Ga", 0.4877, 0.2329, 0.9985], ["In", 0.7905, 0.9732, 0.0026], ["Ga", 0.5144, 0.7462, 0.0004], ["In", 0.7265, 0.5166, 0.0065], ["B", 0.2641, 0.8484, 0.6702], ["O", 0.4427, 0.8519, 0.5234], ["O", 0.3918, 0.4571, 0.828], ["N", 0.6957, 0.7436, 0.7219], ["B", 0.9089, 0.1053, 0.6775], ["O", 0.8589, 0.6425, 0.6986], ["B", 0.1898, 0.6869, 0.7154], ["N", 0.04, 0.7232, 0.5386], ["O", 0.3635, 0.7697, 0.7969], ["O", 0.3404, 0.4747, 0.51], ["B", 0.4601, 0.7093, 0.7883], ["O", 0.535, 0.4616, 0.53], ["O", 0.8656, 0.2876, 0.4333], ["N", 0.8818, 0.6162, 0.505], ["B", 0.7795, 0.9637, 0.6487], ["B", 0.0724, 0.3607, 0.9455], ["O", 0.146, 0.7626, 0.9283], ["B", 0.8071, 0.4493, 0.7422], ["O", 0.0253, 0.7567, 0.8542], ["O", 0.467, 0.2082, 0.5079], ["B", 0.2409, 0.2655, 0.9752], ["O", 0.1392, 0.0796, 0.5934], ["B", 0.0452, 0.2303, 0.5321], ["B", 0.8007, 0.6005, 0.5339], ["B", 0.1641, 0.6725, 0.4597], ["B", 0.8876, 0.9905, 0.869], ["N", 0.3122, 0.8917, 0.7434], ["O", 0.9992, 0.9557, 0.8686], ["O", 0.6186, 0.9668, 0.8961], ["B", 0.6081, 0.1494, 0.6608], ["O", 0.0731, 0.5376, 0.5673], ["N", 0.5775, 0.1027, 0.4123], ["O", 0.7267, 0.1183, 0.9241], ["O", 0.0328, 0.1171, 0.5414], ["B", 0.3839, 0.2244, 0.482], ["O", 0.3349, 0.8204, 0.9124], ["B", 0.1878, 0.5487, 0.6689], ["O", 0.7408, 0.7401, 0.9322], ["B", 0.4219, 0.4321, 0.5316], ["B", 0.801, 0.5649, 0.478], ["B", 0.7783, 0.3534, 0.8782], ["B", 0.3433, 0.8621, 0.6085], ["N", 0.784, 0.6281, 0.5678], ["B", 0.7873, 0.4186, 0.8111], ["O", 0.162, 0.2564, 0.4409], ["B", 0.3075, 0.3033, 0.5771], ["B", 0.7857, 0.8296, 0.952], ["B", 0.3842, 0.8297, 0.7651], ["B", 0.69, 0.193, 0.9491], ["N", 0.6121, 0.872, 0.5594], ["B", 0.3599, 0.9553, 0.7148], ["B", 0.8908, 0.2925, 0.7087], ["B", 0.832, 0.986, 0.4414], ["B", 0.047, 0.4338, 0.5587], ["B", 0.1394, 0.1906, 0.6065], ["O", 0.1841, 0.5631, 0.4012], ["O", 0.353, 0.2812, 0.9778], ["N", 0.5017, 0.7778, 0.7585], ["O", 0.3088, 0.9303, 0.9634], ["B", 0.8683, 0.9081, 0.5048], ["B", 0.6888, 0.8436, 0.5304], ["B", 0.2835, 0.0082, 0.4261], ["O", 0.1757, 0.7221, 0.7496], ["O", 0.3716, 0.6684, 0.5097], ["O", 0.6333, 0.6498, 0.9787], ["O", 0.9837, 0.5847, 0.6544], ["O", 0.0677, 0.6481, 0.4786], ["O", 0.9167, 0.2393, 0.7402], ["B", 0.9941, 0.6624, 0.5062], ["O", 0.3256, 0.9452, 0.6798], ["B", 0.5908, 0.7918, 0.7353], ["N", 0.7897, 0.6408, 0.6373], ["N", 0.2496, 0.3315, 0.8533], ["O", 0.7506, 0.5514, 0.7425], ["N", 0.8729, 0.8333, 0.9773], ["N", 0.3673, 0.9222, 0.4102], ["O", 0.9515, 0.3911, 0.6382], ["B", 0.6526, 0.6734, 0.9426], ["O", 0.2335, 0.6141, 0.6423], ["B", 0.6035, 0.5074, 0.5046], ["O", 0.0928, 0.6536, 0.9793], ["N", 0.2099, 0.0837, 0.4105], ["B", 0.123, 0.1497, 0.4258], ["O", 0.7879, 0.0815, 0.7843], ["B", 0.4083, 0.7746, 0.5], ["B", 0.7711, 0.6177, 0.8214], ["N", 0.8221, 0.3533, 0.8417], ["O", 0.4127, 0.8007, 0.464], ["O", 0.8425, 0.3996, 0.7106], ["O", 0.0754, 0.9233, 0.5607], ["B", 0.0249, 0.9806, 0.7218], ["O", 0.661, 0.8321, 0.4408], ["O", 0.7146, 0.5344, 0.5113], ["N", 0.4178, 0.8933, 0.5858], ["B", 0.4873, 0.8702, 0.5569], ["B", 0.0643, 0.8613, 0.8661], ["O", 0.6554, 0.7774, 0.5024], ["O", 0.2602, 0.6068, 0.9502], ["N", 0.0263, 0.3289, 0.552], ["O", 0.0507, 0.2145, 0.6287], ["N", 0.6239, 0.0888, 0.6889], ["N", 0.0076, 0.1228, 0.4234], ["B", 0.7089, 0.8427, 0.6994], ["O", 0.4518, 0.0263, 0.7208], ["B", 0.1714, 0.2498, 0.4781], ["B", 0.3713, 0.8522, 0.9463], ["O", 0.1727, 0.1764, 0.9872], ["O", 0.6978, 0.9146, 0.8117], ["N", 0.2704, 0.8142, 0.6327], ["B", 0.9303, 0.7353, 0.8353], ["O", 0.8164, 0.4584, 0.4608], ["O", 0.1303, 0.4519, 0.6589], ["O", 0.8662, 0.9183, 0.4136], ["B", 0.9742, 0.28, 0.6464], ["O", 0.4867, 0.583, 0.8658], ["N", 0.0235, 0.3268, 0.8577], ["O", 0.9805, 0.8882, 0.5062], ["O", 0.5862, 0.5875, 0.4109], ["O", 0.9496, 0.0422, 0.7053], ["O", 0.471, 0.8053, 0.9583], ["N", 0.8283, 0.3892, 0.7757], ["B", 0.9841, 0.3683, 0.892], ["N", 0.917, 0.2295, 0.6767], ["N", 0.8408, 0.0547, 0.8396], ["B", 0.5646, 0.1925, 0.5982], ["B", 0.8736, 0.623, 0.6623], ["B", 0.2146, 0.7072, 0.6224], ["O", 0.0671, 0.413, 0.9135], ["O", 0.1736, 0.7677, 0.4405], ["O", 0.7207, 0.9321, 0.9505], ["O", 0.3036, 0.9803, 0.4625], ["B", 0.8674, 0.3097, 0.9419], ["B", 0.5838, 0.8684, 0.8881], ["B", 0.768, 0.6427, 0.7202], ["N", 0.8703, 0.3477, 0.9051], ["O", 0.8205, 0.9557, 0.4755], ["B", 0.3601, 0.3742, 0.8518], ["B", 0.4552, 0.5522, 0.8316], ["B", 0.6252, 0.5807, 0.4443], ["O", 0.4461, 0.3316, 0.8747], ["B", 0.2208, 0.8167, 0.9052], ["B", 0.8693, 0.1253, 0.8089], ["N", 0.9338, 0.2251, 0.8037], ["O", 0.8531, 0.0536, 0.6501], ["B", 0.1691, 0.6754, 0.9511], ["N", 0.7101, 0.9449, 0.619], ["N", 0.4183, 0.2203, 0.4454], ["O", 0.8829, 0.6287, 0.8327], ["O", 0.8114, 0.1032, 0.4351], ["N", 0.6613, 0.3554, 0.8859], ["B", 0.8926, 0.2849, 0.7722], ["B", 0.081, 0.0407, 0.5649], ["O", 0.1759, 0.8683, 0.8764], ["N", 0.3986, 0.3351, 0.5554], ["B", 0.7572, 0.8162, 0.8156], ["O", 0.5894, 0.1802, 0.9664], ["B", 0.682, 0.7596, 0.4672], ["N", 0.5948, 0.208, 0.6304], ["O", 0.7235, 0.5155, 0.8163], ["O", 0.2757, 0.2419, 0.4938], ["O", 0.7815, 0.885, 0.6769], ["N", 0.232, 0.2621, 0.5973], ["O", 0.5368, 0.1783, 0.565], ["B", 0.0344, 0.8468, 0.5367], ["B", 0.8956, 0.4026, 0.4416], ["B", 0.191, 0.8405, 0.7347], ["O", 0.1965, 0.5759, 0.7038], ["B", 0.9044, 0.1772, 0.4328], ["O", 0.7049, 0.7135, 0.8168], ["B", 0.3716, 0.8947, 0.4489], ["O", 0.7679, 0.278, 0.9589], ["B", 0.0199, 0.4764, 0.6502], ["B", 0.5552, 0.3466, 0.8791], ["O", 0.3487, 0.4487, 0.4155], ["B", 0.5404, 0.6569, 0.8866], ["N", 0.2588, 0.5836, 0.46], ["O", 0.8724, 0.8243, 0.82], ["B", 0.9299, 0.2984, 0.8346], ["O", 0.5859, 0.6219, 0.9177], ["O", 0.0744, 0.2441, 0.496], ["B", 0.7232, 0.0003, 0.9162], ["O", 0.8236, 0.959, 0.8973], ["B", 0.2631, 0.5269, 0.4262], ["B", 0.7646, 0.0102, 0.8126], ["O", 0.7981, 0.8824, 0.5328], ["B", 0.4659, 0.2388, 0.5425], ["O", 0.6023, 0.8983, 0.7117], ["N", 0.7285, 0.6454, 0.4547], ["B", 0.7884, 0.6343, 0.6026], ["N", 0.9752, 0.3093, 0.9614], ["O", 0.5498, 0.7738, 0.8765], ["O", 0.1811, 0.3588, 0.9608], ["O", 0.4915, 0.6097, 0.8024], ["B", 0.5054, 0.1616, 0.432], ["B", 0.556, 0.0113, 0.7068], ["O", 0.5656, 0.5203, 0.4701], ["N", 0.097, 0.9219, 0.7388], ["B", 0.6625, 0.908, 0.5912], ["B", 0.1421, 0.3266, 0.8531], ["B", 0.3274, 0.5762, 0.492], ["B", 0.0882, 0.6569, 0.5666], ["N", 0.201, 0.7906, 0.6956], ["O", 0.9907, 0.4491, 0.4294], ["O", 0.1535, 0.7073, 0.5916]]}, "definitions": "The barrier for holes is the channel's valence edge less the insulator's, and that for electrons is the insulator's conduction edge less the channel's. By our own rule, the glass's valence edge passes over one filled level for every 20 anions, which in oxides usually puts it 0.2 to 0.7 eV under the highest, and with nitrogen can put it further. Its conduction edge passes over up to as many empty levels that are spread over fewer than ten atoms.", "notes_on_the_results": {"why_null": "Most of this design's stacks have no gap, so charge can cross their interfaces and pin the line-up. The mean barriers are left null, as are those of each stack with no gap."}, "run_times": ["r²SCAN and HSE06 on the channel's crystal in our DFT code (8 atoms): 279 s on 16 vCPUs (AMD EPYC).", "melt, quench and vibrations of the glass with PET-MAD, 6 runs (136 atoms): 3,403 to 3,578 s each on 4 vCPUs (AMD EPYC).", "r²SCAN relaxation of the glass in our DFT code, 6 runs (136 atoms): 225 to 454 s each on 16 vCPUs (AMD EPYC).", "levels of the glass in our DFT code, once with HSE06 and twice with dielectric-dependent PBE0, 6 runs (136 atoms): 219 to 426 s each on 16 vCPUs (AMD EPYC, Intel Xeon).", "melt and quench of the insulator on the channel with PET-MAD, 10 runs (292 atoms): 1,083 to 2,457 s each on 16 vCPUs (AMD EPYC, Intel Xeon).", "r²SCAN relaxation of the stack in our DFT code, 10 runs (292 atoms): 338 to 1,257 s each on 16 vCPUs (AMD EPYC, Intel Xeon)."]}